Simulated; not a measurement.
{"formula": "PbSnTe2", "space_group": "R3m", "property": "self-trapping of a carrier as a small polaron", "of": {"carrier": "hole"}, "method": {"name": "r²SCAN+rVV10 supercell at one k-point, searched from several distortions in PBEsol, with the carrier's self-interaction avoided by taking its energy from an orbital of the distorted, neutral cell and its forces from a run with a twentieth of it, and corrected for the cell's size", "program": "VASP 6.6.1, with our DFT code for the permittivities, and pydefect 0.10.1 for the correction", "known_error": "In 34 cases in oxides and halides, of which only three were free holes, it agreed with measurement on whether a carrier traps itself."}, "notes": ["The values leave out spin–orbit coupling.", "The remaining notes are on the crystal's structure and ground state.", "Without spin–orbit coupling, the gap in r²SCAN+rVV10 of a compound of Pb, Bi or Po can be far wider than the real one, as it is in PbTe and Bi₂Te₃.", "With spin–orbit coupling a gap in r²SCAN+rVV10 is usually too narrow, so it needn't be nearer the real one than the gap without."], "caution": "Some of these results are doubtful; see the notes after them.", "structure": {"cell": {"a": 4.42, "c": 24.235}, "sites": [["Pb", "3a", 0, 0, 0], ["Sn", "3a", 0, 0, 0.172], ["Te", "3a", 0, 0, 0.5937], ["Te", "3a", 0, 0, 0.7713]], "relaxed_in": "r²SCAN+rVV10", "starting_structure": "a calculated one from the Alexandria database"}, "values": {"trapping_energy_eV": null}, "ground_state": {"method": "r²SCAN+rVV10", "program": "our DFT code", "energy_above_hull_meV_per_atom": 58, "magnetic_order": "none"}, "notes_on_the_results": {"notes": ["The supercell has 48 atoms, and its images lie 12.2 Å apart. In that cell, at one mean-value k-point, away from Γ, VASP relaxed seven starting distortions with PBEsol. In r²SCAN+rVV10, at that k-point, the undistorted cell's highest filled orbital is 65% on Te and 31% on Sn, counting only what lies within spheres about the atoms. The hole's level is the energy of the highest filled orbital of the distorted, neutral cell.", "Self-trapping energy: not settled, since from one starting structure its level reached the other band edge, which a semilocal gap puts too near, and the method can't follow it there.", "No starting structure that finished left the hole localised.", "The remaining notes are on the crystal's structure and ground state.", "Another structure of this formula, one from the Materials Project in space group R-3m, lies 53 meV per atom below the crystal."]}, "run_times": {"this_property": ["Our DFT code, r²SCAN single point, 2 runs (4 atoms): 5 s (75 k-points) and 8 s (338 k-points) on 4 vCPUs (AMD EPYC).", "Our DFT code, r²SCAN single point with band energies, 4 runs (4 atoms, 196 k-points): from 7 s (bands at 26 k-points) to 13 s (bands at 99 k-points) on 4 vCPUs (AMD EPYC), summing to 36 s.", "Our DFT code, r²SCAN DFPT Γ-point phonons, permittivity and Born charges with their ground state (4 atoms, 196 k-points, 784-point k-mesh for the density and further k-points of its own for the field's response): 44 s on 16 vCPUs (AMD EPYC)."]}}